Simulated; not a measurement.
{"formula": "ZrI2", "space_group": "P2_1/m", "property": "self-trapping of a carrier as a small polaron", "of": {"carrier": "electron"}, "method": {"name": "r²SCAN+rVV10 supercell at one k-point, searched from several distortions in PBEsol, with the carrier's self-interaction avoided by taking its energy from an orbital of the distorted, neutral cell and its forces from a run with a twentieth of it, and corrected for the cell's size", "program": "VASP 6.6.1, with our DFT code for the permittivities, and pydefect 0.10.1 for the correction", "known_error": "In 34 cases in oxides and halides, of which only three were free holes, it agreed with measurement on whether a carrier traps itself."}, "notes": ["A starting distortion around a single atom was calculated for Zr, and for no other element.", "Only a few of the crystal's bonds and sites were distorted, so a trap elsewhere isn't ruled out.", "The values leave out spin–orbit coupling."], "caution": "The crystal's structure or ground state is in some doubt; see the notes after the results.", "values": {"trapping_energy_eV": 0.0}, "structure": {"cell": {"a": 6.863, "b": 3.75, "c": 15.07, "beta": 95.69}, "sites": [["Zr", "2e", 0.1866, 0.25, 0.497], ["Zr", "2e", 0.6877, 0.25, 0.0034], ["I", "2e", 0.1032, 0.25, 0.1092], ["I", "2e", 0.3877, 0.25, 0.8533], ["I", "2e", 0.5547, 0.25, 0.3908], ["I", "2e", 0.9494, 0.25, 0.6466]], "relaxed_in": "r²SCAN+rVV10", "starting_structure": "a measured one from the Crystallography Open Database"}, "ground_state": {"method": "r²SCAN+rVV10", "program": "our DFT code", "energy_above_hull_meV_per_atom": 0, "magnetic_order": "none"}, "notes_on_the_results": {"notes": ["The supercell has 48 atoms, and its images lie 10.2 Å apart. In that cell, at one mean-value k-point, away from Γ, VASP relaxed two starting distortions with PBEsol, and then with r²SCAN+rVV10 the lowest that stayed localised and the likeliest that didn't. In r²SCAN+rVV10, at that k-point, the undistorted cell's lowest empty orbital is 92% on Zr and 8% on I, counting only what lies within spheres about the atoms, which would miss much of it if it is s-like.", "No self-trapped electron was found. Held on and around one Zr (one with 6 I neighbours), it costs 0.32 eV more than a free electron at the conduction-band bottom, and is on the verge of spreading out. So the trapping energy is given as 0. A large polaron, wider than the cell, isn't ruled out.", "The remaining notes are on the crystal's structure and ground state.", "In r²SCAN+rVV10, a gap as narrow as this crystal's is often half the real one, or less."]}, "run_times": {"this_property": ["Our DFT code, r²SCAN single point, 2 runs (12 atoms): 16 s (24 k-points) and 30 s (100 k-points) on 4 vCPUs (AMD EPYC).", "Our DFT code, r²SCAN single point with band energies (12 atoms, 60 k-points, bands at 126 k-points): 21 s on 16 vCPUs (AMD EPYC).", "Our DFT code, r²SCAN single point with band energies, 2 runs (12 atoms, 60 k-points): 29 s (bands at 24 k-points) and 29 s (bands at 15 k-points) on 4 vCPUs (AMD EPYC).", "Our DFT code, r²SCAN DFPT permittivity and Born charges with their ground state (12 atoms, 24 k-points): 4.2 min on 16 vCPUs (AMD EPYC).", "Our DFT code, r²SCAN DFPT Γ-point phonons with their ground state (12 atoms, 24 k-points): 13 min on 16 vCPUs (AMD EPYC).", "pydefect, finite-size charge corrections, 4 runs: 3 to 5 s each on 4 vCPUs, summing to 17 s."]}}